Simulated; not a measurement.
{"formula": "Ti2Fe3Al", "space_group": "P4/mmm", "property": "electric field gradients and quadrupole couplings", "method": {"name": "r²SCAN", "program": "dft", "known_error": "In our tests on 74 crystals, 83 quadrupole couplings of various elements lay typically 10% from the measured ones, and within 25% four times in five, though small ones can be far off."}, "notes": ["The gradients are for atoms at rest. Vzz is the tensor's principal value of largest size. A coupling is the size of eQVzz/h, for the isotope's tabulated quadrupole moment Q (Stone, IAEA, INDC(NDS)-0833, 2021). A site's number counts its element's sites in the structure's order.", "The remaining notes are on the crystal's structure and ground state.", "r²SCAN puts the magnetic metals Cr, Fe and Co too low in energy beside many of their compounds, so one that has been made can seem unstable, most of all where that element is among its competing phases."], "caution": "Some of these results are doubtful; see the notes after them.", "values": {"sites": {"Ti": {"Vzz_1e21_V_per_m2": 0.27, "asymmetry": 0.0, "isotope": "49Ti", "quadrupole_coupling_size_MHz": 1.59, "highest_NQR_line_MHz": 0.34}, "Fe1": {"Vzz_1e21_V_per_m2": 0.16, "asymmetry": 0.0}, "Fe2": {"Vzz_1e21_V_per_m2": -2.63, "asymmetry": 0.0}, "Al": {"Vzz_1e21_V_per_m2": -1.06, "asymmetry": 0.0, "Vzz_axis": "along c", "isotope": "27Al", "quadrupole_coupling_size_MHz": 3.77, "highest_NQR_line_MHz": 1.13}}}, "structure": {"cell": {"a": 2.914, "c": 8.669}, "sites": [["Ti", "2g", 0, 0, 0.1722], ["Fe", "1c", 0.5, 0.5, 0], ["Fe", "2h", 0.5, 0.5, 0.3342], ["Al", "1b", 0, 0, 0.5]], "relaxed_in": "r²SCAN", "starting_structure": "a calculated one from the Alexandria database"}, "ground_state": {"method": "r²SCAN", "program": "dft", "energy_above_hull_meV_per_atom": 105, "magnetic_order": "none", "kind_of_order_is_decided_in_this_method": false}, "notes_on_the_results": {"notes": ["By Löwdin's projections, Al's p orbital along the axis of Vzz holds 0.93 electrons, and the two across it 0.80 each on average. These counts move charge from anions to cations, so they compare only between sites with like neighbours, and to about 0.03 electron. In our tests an imbalance of under 0.2 electron followed the gradient poorly.", "At Ti, Fe1 and Fe2, a coarser mesh of k-points may change the gradient by up to a quarter, or by 0.04 × 10²¹ V/m² where it is small.", "The remaining notes are on the crystal's structure and ground state.", "The crystal lies 105 meV per atom above another structure of this formula, one built by analogy with a form of Zr₂Fe₃Al, in space group P6_3/mmc.", "The magnetic order is undecided, since the lowest states are too close to rank with confidence."]}, "run_times": {"this_property": ["r²SCAN single point with electric field gradients (6 atoms, 5,292 k-points): 11 s on 16 vCPUs (AMD EPYC).", "r²SCAN single point with electric field gradients (6 atoms, 2,420 k-points): 18 s on 4 vCPUs (AMD EPYC).", "r²SCAN single point (6 atoms, 1,152 k-points): 15 s on 4 vCPUs (AMD EPYC).", "Together these used 5.1 vCPU-minutes."]}}